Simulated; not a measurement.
{"molecule": "WOF4(NHMe2)", "what": "The cross section and rate for the ionisation of (dimethylamine)tetrafluorooxotungsten by electrons, with its polarisability, in the gas", "formula": "C2H7F4NOW", "ligands": {"NHMe2": "dimethylamine"}, "about": "Each species is calculated as one molecule in vacuum, in its lowest form found. Molecules are chosen to fill series, and some have never been made.", "series": ["The ions of WOF4L (L neutral), in the gas"], "method": {"structure": "The lowest form found of the neutral, a singlet, from starts that the learned potential OrbMol-v2 proposed. It was relaxed in ωB97X-D3(BJ), in PySCF.", "cross_section": "The binary-encounter-Bethe (BEB) model of Kim and Rudd (Phys. Rev. A 50, 3954), a formula with no fitted constant, on the binding and kinetic energies of Hartree–Fock orbitals from PySCF 2.15.1. Those are in def2-TZVP. The level with the largest share (99%) of the orbital that ωB97X-D3(BJ)'s ion lacks is moved to ωB97M-V's vertical ionisation energy, as is any that lies above that, and the others keep Hartree–Fock's energies, which are often too deep. The rates depend strongly on those levels, so they're rougher than the peak. It's the total over all the ions that a collision gives, but leaves out excitation followed by autoionisation. Orbitals of like energies are listed together. Atoms beyond Ne have that basis uncontracted, and SBKJC core potentials, after Huo and Kim (Chem. Phys. Lett. 319, 576). Ionisation from those cores is left out.", "on_G₀W₀'s_levels": "The same sum, on ωB97X-D3(BJ)'s orbitals in that basis, with their binding energies from PySCF's G₀W₀ (density-fitted, by analytic continuation), and with no level moved. Each estimates a band of the photoelectron spectrum, without spin–orbit coupling, though beyond about 20 eV a real band often breaks up into satellites. Levels that DFT puts deeper than 40 eV only keep DFT's energies, and are marked so. A level's make-up is Löwdin's, in the free atoms' orbitals.", "dipole_and_polarisability": "ωB97M-V without its VV10 term, in PySCF, with all electrons in x2c-TZVPPall and diffuse functions. The polarisability is the electronic part alone, from the dipole in small static fields."}, "checks_against_measurements": ["On 1 measured peak cross section of a transition metal's compound, BEB on Hartree–Fock's levels is off by 0.30 Å² (2.0%), but that is too few to judge. BEB on G₀W₀'s levels is off by 9.7%.", "The rates, and the cross sections away from the peak, aren't checked.", "On 23 measured first photoelectron bands of transition metals' compounds (mostly closed shells), G₀W₀ is off by a mean of 0.25 eV (2.6%) and at most 0.7 eV, which passes the limit of 5% that was set beforehand. Their deeper levels aren't checked.", "On 16 measured polarisabilities (of hydrides, halides, three metallocenes and OsO4), ωB97M-V is off by a mean of 0.31 Å³ (3.6%), which passes the limit of 6% that was set beforehand, as do its trends. It had no case like this one, so this counts as unchecked."], "vertical_ionisation_energy_eV": {"ωB97M-V": 11.12, "PBE0-D3(BJ)": 10.82, "r²SCAN-D4": 10.52, "B2GP-PLYP-D3(BJ)": 10.97}, "Hartree–Fock_orbitals_[binding_eV,kinetic_eV,electrons]": [[12.8, 46.3, 2, "moved to the ionisation energy"], [14.8, 63.4, 4], [15.1, 35.0, 4], [15.8, 30.7, 2], [16.6, 61.8, 2], [16.9, 89.8, 2], [17.3, 45.1, 2], [17.4, 60.6, 2], [17.6, 82.7, 6], [18.1, 82.2, 4], [18.9, 59.7, 2], [19.4, 55.6, 2], [19.4, 68.1, 2], [20.0, 44.1, 2], [20.1, 72.0, 4], [20.7, 77.2, 2], [24.8, 37.8, 2], [27.0, 37.3, 2], [34.5, 52.8, 2], [35.2, 76.8, 2], [42.3, 108.2, 4], [43.3, 103.7, 4], [59.7, 50.4, 6], [100.0, 37.1, 2], [307.1, 435.9, 4], [425.4, 601.9, 2], [561.2, 794.6, 2], [715.7, 1013.4, 8]], "BEB_cross_section_Å²": {"12 eV": 0.0706, "15 eV": 0.334, "20 eV": 2.19, "30 eV": 7.1, "50 eV": 12.3, "70 eV": 14.3, "100 eV": 15.1, "200 eV": 13.4, "500 eV": 8.64, "1000 eV": 5.44}, "its_peak": {"eV": 104, "Å²": 15.1}, "BEB_rate_coefficient_for_Maxwellian_electrons_m³_per_s": {"kT = 2 eV": {"value": 7.1e-17, "with_the_methods'_highest_and_lowest_ionisation_energies": [7.1e-17, 9.2e-17]}, "kT = 3 eV": {"value": 8.9e-16, "with_the_methods'_highest_and_lowest_ionisation_energies": [8.9e-16, 1e-15]}, "kT = 5 eV": {"value": 8.9e-15, "with_the_methods'_highest_and_lowest_ionisation_energies": [8.9e-15, 9.4e-15]}, "kT = 10 eV": {"value": 6.7e-14, "with_the_methods'_highest_and_lowest_ionisation_energies": [6.7e-14, 6.9e-14]}}, "on_G₀W₀'s_levels": {"G₀W₀_levels_[binding_eV,kinetic_eV,electrons,make-up]": [[11.4, 50.3, 2, "52% N 2p"], [13.0, 72.0, 4, "58% O 2p, 33% F 2p"], [14.2, 92.3, 2, "100% F 2p"], [14.3, 37.1, 4, "45% C 2p, 34% H 1s"], [14.3, 71.0, 2, "52% O 2p, 27% F 2p"], [14.7, 52.7, 2, "38% F 2p, 35% C 2p"], [14.9, 85.9, 4, "95% F 2p"], [15.3, 63.2, 4, "58% F 2p, 21% C 2p"], [15.5, 82.7, 4, "92% F 2p"], [16.0, 45.8, 2, "34% C 2p, 25% N 2p"], [16.4, 64.2, 2, "53% F 2p, 24% W 5d"], [17.0, 58.2, 4, "50% F 2p"], [17.3, 66.5, 2, "70% F 2p"], [17.5, 58.4, 2, "47% F 2p"], [17.8, 78.0, 2, "75% F 2p"], [18.2, 35.4, 2, "33% N 2p, 30% C 2p"], [22.3, 38.6, 2, "35% H 1s, 28% C 2s"], [24.1, 38.5, 2, "48% C 2s, 30% H 1s"], [29.0, 78.2, 2, "67% O 2s"], [29.8, 53.3, 2, "40% N 2s"], [36.2, 108.5, 6, "93% F 2s"], [36.8, 103.1, 2, "84% F 2s"], [53.1, 50.1, 6, "95% W 5p", "DFT's"], [88.9, 37.4, 2, "97% W 5s", "DFT's"], [281.0, 435.5, 4, "99% C 1s", "DFT's"], [393.9, 601.4, 2, "100% N 1s", "DFT's"], [524.2, 793.9, 2, "100% O 1s", "DFT's"], [673.9, 1012.9, 8, "100% F 1s", "DFT's"]], "BEB_cross_section_Å²": {"12 eV": 0.0395, "15 eV": 0.563, "20 eV": 3.74, "30 eV": 9.53, "50 eV": 15.3, "70 eV": 17.5, "100 eV": 18.1, "200 eV": 15.8, "500 eV": 10.1, "1000 eV": 6.29}, "its_peak": {"eV": 98, "Å²": 18.1}, "BEB_rate_coefficient_for_Maxwellian_electrons_m³_per_s": {"kT = 2 eV": 1e-16, "kT = 3 eV": 1.4e-15, "kT = 5 eV": 1.3e-14, "kT = 10 eV": 9.1e-14}, "agreement": "Its first level, at 11.44 eV, is 3% above ωB97M-V's vertical ionisation energy without its spin–orbit shift. Its peak is 20% above that on Hartree–Fock's levels, and its rate at kT = 3 eV is 55% above theirs."}, "in_ωB97M-V": {"dipole_moment_D": 5.05, "mean_polarisability_Å³": 11.8}, "atoms_in_ωB97X-D3(BJ)_Å": "W 0.000 0.000 0.000; O 1.060 0.962 -0.876; F 0.715 -1.690 -0.372; F -1.301 -0.322 -1.306; F 0.874 -0.056 1.646; F -1.125 1.303 0.719; C -2.844 -0.875 1.426; N -1.531 -1.475 1.125; C -0.963 -2.169 2.296; H -3.553 -1.633 1.798; H -2.715 -0.098 2.191; H -3.248 -0.406 0.520; H -1.666 -2.165 0.391; H -0.010 -2.637 2.019; H -1.655 -2.939 2.677; H -0.771 -1.435 3.089", "run_times": ["ωB97X-D3(BJ) relaxations of a neutral species, with its vibrations, and its single points in four functionals and with spin–orbit coupling, and its ions at that structure, its Hartree–Fock orbitals and its dipole in small fields, in PySCF (16 atoms): 1,149 s on 8 vCPUs (AMD EPYC).", "ωB97X-D3(BJ) single points of a neutral and its cation, with the neutral's Hartree–Fock orbitals and G0W0 levels, in PySCF (16 atoms): 253 s on 8 vCPUs (AMD EPYC)."]}